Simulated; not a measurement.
{"property": "adsorption energy", "adsorbate": "SF6", "adsorbate_name": "sulfur hexafluoride", "adsorbate_formula": "F6S", "surface": "α-cristobalite SiO₂(101) with 4.9 single silanols per nm²", "series": ["Adsorption of fluorinating gases on α-cristobalite SiO₂(101) with 4.9 single silanols per nm², changing the gas", "Adsorption of compounds of S on α-cristobalite SiO₂(101) with 4.9 single silanols per nm², changing the ligands", "Adsorption of the compounds MF6 on α-cristobalite SiO₂(101) with 4.9 single silanols per nm², changing the central atom M", "Adsorption of SF6 on hydroxylated crystalline oxides, changing the oxide", "Adsorption of SF6 on hydroxylated SiO₂, changing its form and face", "Adsorption of SF6 on the metals, nitrides and oxides that meet in selective deposition, changing the surface", "Adsorption of SF6 on α-cristobalite SiO₂(101), changing how the surface is ended"], "definition": "The energy of the slab with one adsorbate, less those of the relaxed clean slab and the free adsorbate, so that a negative one means binding. It has no zero-point, thermal or spin–orbit term.", "method": "Plane-wave PAW DFT, with a dipole correction and Gaussian smearing of 0.01 eV, extrapolated to none. r²SCAN+rVV10 relaxed the slabs at a cutoff of 570 eV with the Γ point. rev-vdW-DF2, RPBE-D3, HSE06-D3 and ωB97M-V are self-consistent single points on those structures, at 510 eV (570 for ωB97M-V). D3 is the dftd3 library's, with zero damping for RPBE and Becke–Johnson damping for HSE06. The free adsorbate is in a box, at Γ. The DFT code's cutoffs are the middle of a smooth edge, and its single points have its search for lower electronic states. The slab's runs have no spin, and that with the adsorbate was tested for a magnetic state.", "slab": "The slab was cut from the bulk crystal, with two sheets of tetrahedra. Its lowest layers are held at the bulk's places, and their cut bonds are capped with H. Its top was annealed with the learned potential PET-MAD-S 1.6, and r²SCAN+rVV10 then chose among several forms. Its cell has 64 O, 32 Si and 16 H, and one adsorbate on one side, which is 0.61 per nm².", "search": "The learned potential PET-MAD with D3 and another learned potential proposed poses from 240 starts and 48 further moves. DFT took a few steps in 10 trials, and went on to relax 4. The search was for the whole molecule, and didn't look for its reactions, whose products may lie much lower. Starts were put in contact, so a barrier may lie between the gas and a structure here.", "known_errors": "Against 14 measured energies of small molecules on hydroxylated silica, r²SCAN+rVV10 failed our check. It missed them by 0.51 eV on average (95% of their mean), mostly binding too strongly, and changes between like cases by 0.30 eV (326%). The other methods' errors in the energies were 83% in rev-vdW-DF2, 78% in RPBE-D3, 101% in HSE06-D3 and 93% in ωB97M-V. All but one of those cases set a powder against the best site of a small patch of glass, which has deep hollows and strained Si. They leave out additions across a Si–O bond, by a rule made after the first results. On quartz, the one crystal, r²SCAN+rVV10's error was 5%. None of those adsorbates had F. In 76 adsorptions of molecules on silicon and, less often, its oxide and nitride, mostly weak ones, the mean differences from our values corrected to CCSD(T) were 8% (0.05 eV) for r²SCAN+rVV10, 10% for rev-vdW-DF2, 12% for ωB97M-V, 15% for RPBE-D3 and 17% for HSE06-D3. In 70 random cases, two searches that were at least as thorough as this one differed by over 0.05 eV in five (by up to 1.2 eV, or about 50%), and in a sixth only one of them found a minimum with the molecule whole. So a lower structure is missed in a few per cent or more. In 25 cases, 1.3 to 2 times the area moved the energy by 0.02 eV on average (1%), and 0.19 at most. In 27 cases on nine crystalline faces, a slab half as thick again moved it by 0.01 eV on average (1%) and 0.08 at most, but on rutile TiO₂(110) the thickness moved it by up to 0.3 eV (12%).", "adsorption_energy_eV": {"r²SCAN+rVV10": -0.3, "rev-vdW-DF2": -0.21, "RPBE-D3": -0.19, "HSE06-D3": -0.25, "ωB97M-V": -0.28}, "agreement": "The 5 functionals agree on the sign. They span 0.11 eV, or 37% of r²SCAN+rVV10's value.", "in_r²SCAN+rVV10": {"geometry": {"about": "A bond here is a distance within 0.4 Å of the sum of two covalent radii, or 0.3 Å with H.", "binding": "No atom of it is within bonding distance of the surface, and it has no ordinary hydrogen bond.", "pair_that_comes_nearest_to_a_bond_ang": {"adsorbate F to surface Si": 3.24}, "height_of_its_lowest_F_over_the_outermost_O_ang": 0.67, "its_most_changed_bonds_free_and_adsorbed_ang": {"S–F": [[1.574, 1.58], [1.574, 1.571], [1.574, 1.572], [1.574, 1.573]]}, "largest_move_in_the_slab_but_for_H_ang": {"O": 0.05}, "shortest_distance_to_its_periodic_images_ang": 10.15}, "parts_of_the_energy_eV": {"straining_the_slab": 0.0, "straining_the_adsorbate": 0.0, "joining_the_two_in_those_shapes": -0.3}, "rVV10's_term_within_the_whole_eV": -0.22, "bader_charges_e": {"net_on_the_adsorbate's_atoms": -0.02}, "dipole_of_the_free_adsorbate_debye": 0.0, "shift_of_the_vacuum_level_on_adsorption_eV": -0.02, "structure": {"about": "In Å, from the slab's nearest atom, with z along the outward normal.", "cell_ang": [[12.857, 0.0, 0.0], [-2.052, 12.692, 0.0], [0.0, 0.0, 29.0]], "adsorbate": ["S 3.29 1.36 1.64", "F 2.61 0.60 0.43", "F 4.68 1.27 0.92", "F 3.56 -0.02 2.35", "F 3.00 2.73 0.93", "F 1.89 1.44 2.36", "F 3.96 2.12 2.84"], "nearest_atoms_of_the_slab": ["H 0.00 0.00 0.00", "O 2.30 -0.81 -2.01", "O 5.50 3.79 -0.57", "O 1.16 2.53 -1.56", "O 3.28 -2.39 -0.24", "O 4.89 -0.66 -1.56", "O -0.46 0.81 -0.23", "O 3.70 2.70 -2.22", "Si 3.62 -1.66 -1.65", "H 6.41 3.74 -0.24", "O 6.06 1.70 -2.12", "Si 5.25 3.08 -2.01", "Si -0.11 1.52 -1.65", "Si 2.23 3.30 -2.50", "H 0.99 -2.64 -0.22", "O 2.34 4.87 -2.14", "Si 5.95 0.13 -2.50"]}}, "orbital_levels_from_the_vacuum_eV": {"about": "A thin slab's edges differ from a thick crystal's, and may be those of either face. An empty level within 1.2 eV of the vacuum is left out.", "r²SCAN+rVV10": {"clean_slab_over_the_whole_zone": {"highest_filled": -8.31, "lowest_empty": -1.59}, "free_adsorbate": {"highest_filled": -10.69, "lowest_empty": -2.46}, "with_the_adsorbate_on_the_mesh": {"highest_filled": -8.28, "lowest_empty": -2.51, "shares_of_those_on_the_adsorbate": [0.0, 0.95]}}, "HSE06": {"clean_slab_over_the_whole_zone": {"highest_filled": -9.17, "lowest_empty": -1.4}, "free_adsorbate": {"highest_filled": -12.01, "lowest_empty": -2.0}, "with_the_adsorbate_on_the_mesh": {"highest_filled": -9.15, "lowest_empty": -2.01, "shares_of_those_on_the_adsorbate": [0.0, 0.89]}}}, "runs_below": "They are those on the slab with its adsorbate, and any that ran out of memory. The references' had like inputs, and are left out with their warnings. The first steps were stopped after six on purpose, which the DFT code can call a failure.", "run_times": ["relaxations with a learned potential, and not DFT (119 atoms): 19 s on one shared H100.", "search for poses with the learned potential PET-MAD-S 1.6.0 and D3 (119 atoms): 1,340 s on 16 vCPUs (AMD EPYC).", "r²SCAN+rVV10 first steps from several poses in the DFT code, 3 runs (119 atoms): 165 to 420 s each on 8 vCPUs (AMD EPYC).", "r²SCAN+rVV10 relaxation, 4 runs (119 atoms): 129 to 192 s each on 8 vCPUs (AMD EPYC).", "r²SCAN+rVV10 single point, 2 runs (119 atoms): 131 to 165 s each on 8 vCPUs (AMD EPYC).", "rev-vdW-DF2 and RPBE single points (119 atoms): 42 s on 8 vCPUs (AMD EPYC).", "HSE06 single point (119 atoms): 14 s on one H100.", "ωB97M-V single point (119 atoms): 27 s on one H100."]}